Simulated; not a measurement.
{"formula": "LaMgSi", "space_group": "I4/mmm", "property": "Bader charges", "method": {"name": "r²SCAN, with Bader's analysis of the density", "program": "our DFT code", "known_error": "In our tests on over 100 crystals, our DFT code's and VASP's mean charges of an element differed by 0.01 e in the median, and by about 0.3 e at most, in perchlorates, where our DFT code's match a calculation with all the electrons."}, "notes": ["A Bader charge is not an oxidation state: in a salt it's usually smaller, and in an alloy it also counts how the atoms share the space.", "Our own script averages the atoms' charges, and gives any maximum of the density on a bond between two like atoms of a non-metal or metalloid to those atoms.", "Electrons between the atoms, as in an electride, count as an atom's unless the density has a maximum there."], "structure": {"cell": {"a": 4.326, "c": 15.969}, "sites": [["La", "4e", 0, 0, 0.1675], ["Mg", "4c", 0, 0.5, 0], ["Si", "4e", 0, 0, 0.3742]], "relaxed_in": "r²SCAN", "starting_structure": "a calculated one from the Alexandria database"}, "values": {"mean_charges_e": {"La": 1.3, "Mg": 1.17, "Si": -2.38}, "mean_basin_volumes_Å3": {"La": 25.4, "Mg": 10.2, "Si": 38.2}, "electrons_outside_the_atoms_per_formula_unit": 0.09}, "ground_state": {"method": "r²SCAN", "program": "our DFT code", "energy_above_hull_meV_per_atom": 24, "magnetic_order": "none"}, "notes_on_the_results": {"notes": ["The density has maxima away from the nuclei, whose 0.09 electrons per formula unit belong to no atom."]}, "run_times": {"this_property": ["Our DFT code, r²SCAN single point with Bader charges (6 atoms, 576 k-points): 18 s on 4 vCPUs (AMD EPYC)."]}}